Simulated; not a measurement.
{"series": "RhF6* + AlH3* → RhF5* + AlH3F*, on the clean faces of conductors", "what_changes": "the face", "about": "These values are gathered from the members' own records, and the series may have further members that aren't given here. A pair of members is compared in the methods that have both. The methods disagree on it if two put it in opposite orders, each by more than any stated margin, and it's otherwise too close to tell if one is within that margin. Signs are counted likewise. A percentage is null where the mean size is within the margin. Agreement between methods doesn't show that they're right.", "quantities": [{"quantity": "the reaction's energy, in eV", "methods_and_checks": ["Plane-wave PAW DFT. rev-vdW-DF2 made the structures and vibrations, from starts that learned potentials proposed, and r²SCAN+rVV10, optB88-vdW and RPBE are single points on those structures. optB88-vdW is close kin to rev-vdW-DF2, so their agreement shows little, and RPBE has no dispersion, so it binds large fragments too weakly. A star marks what is adsorbed. Each fragment is alone in its cell on a clean face, where a film that grows is crowded and rough. Energies are electronic, with no zero-point energy unless they say so. Against 9 binding energies of H, O and small molecules on Ru, Rh and Ir, derived from measurements, the mean absolute error was 0.33 eV (29% of the mean size) in rev-vdW-DF2, 0.49 (43%) in r²SCAN+rVV10, 0.33 (29%) in optB88-vdW and 0.29 (25%) in RPBE. In rev-vdW-DF2, all of them were too strong. RPBE's error is mostly that of NH₃ and two alkanes, which it binds too weakly or not at all. In rev-vdW-DF2, 7 differences between them of over 0.2 eV (0.61 on average) were 25% off, and 100% had the right sign. So rev-vdW-DF2 missed our pass mark (0.2 eV and 25%, with differences under 50% off and 85% right in sign). Trends between faces are barely tested. No measured case had a halogen, a precursor or a large ligand, or was on Mo or a compound. In all 26 whole reactions that were checked against tabulated enthalpies (of metal halides, carbonyls and RuO₄), all four methods put the way from the gaseous precursor to the film too far uphill, by a mean 1.6 to 1.9 eV a molecule (47% to 57% of the mean size). Their spread doesn't show this error, and how it's shared among the steps is unknown."], "members": [{"member": "Rh(111)", "note": "RhF6* is taken as it lands from the gas, with no full bond from its Rh to the slab. A form with one may be much lower, and may be the one in which it lands on another face. RhF6* has a moment, but r²SCAN+rVV10 would make the whole slab a magnet. So that method ran without spin, and its energy includes rev-vdW-DF2's change with spin, of -0.07 eV.", "rev-vdW-DF2": -3.43, "r²SCAN+rVV10": -3.89, "optB88-vdW": -3.34, "RPBE": -3.01}, {"member": "RhAl(110)", "note": "RhF6* is taken as it lands from the gas, with no full bond from its Rh to the slab. A form with one may be much lower, and may be the one in which it lands on another face.", "rev-vdW-DF2": -4.31, "r²SCAN+rVV10": -4.54, "optB88-vdW": -4.48, "RPBE": -4.17}], "agreement": {"margin": 0.05, "all methods but RPBE": {"on_each_member's_sign": {"agree": 2, "disagree": 0}, "on_each_pair's_order": {"agree": 1, "disagree": 0}}, "all methods": {"on_each_member's_sign": {"agree": 2, "disagree": 0}, "on_each_pair's_order": {"agree": 1, "disagree": 0}}, "r²SCAN+rVV10 against rev-vdW-DF2": {"on_each_member's_sign": {"agree": 2, "disagree": 0}, "on_each_pair's_order": {"agree": 1, "disagree": 0}, "mean_difference": -0.345, "mean_absolute_difference_as_percent_of_the_mean_size": 8.9, "mean_absolute_difference_in_changes_between_members_as_percent_of_their_mean_size": 26.1}, "optB88-vdW against rev-vdW-DF2": {"on_each_member's_sign": {"agree": 2, "disagree": 0}, "on_each_pair's_order": {"agree": 1, "disagree": 0}, "mean_difference": -0.04, "mean_absolute_difference_as_percent_of_the_mean_size": 3.4, "mean_absolute_difference_in_changes_between_members_as_percent_of_their_mean_size": 29.5}, "RPBE against rev-vdW-DF2": {"on_each_member's_sign": {"agree": 2, "disagree": 0}, "on_each_pair's_order": {"agree": 1, "disagree": 0}, "mean_difference": 0.28, "mean_absolute_difference_as_percent_of_the_mean_size": 7.2, "mean_absolute_difference_in_changes_between_members_as_percent_of_their_mean_size": 31.8}}}]}